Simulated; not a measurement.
{"formula": "Cs3SrHg2F9", "space_group": "P-3m1", "property": "refractive index and optical absorption", "method": {"name": "r²SCAN by independent particles, moved to HSE06's gap, without excitons, local fields, phonons or spin–orbit coupling", "program": "dft", "known_error": "In our tests on 54 crystals with direct gaps over 1.2 eV, it missed the refractive index measured below the gap by 3% on average, while Abbe numbers were about a quarter too high, and absorption near the edge was often only half the measured."}, "notes": ["If p, d or f levels of Hg form a band edge, spin–orbit coupling mixes them, which can brighten a weak or forbidden transition, though not one that parity forbids, and can shrink the spread between polarisations.", "The onsets share the error of HSE06's gap. In our tests on 150 semiconductors to which it gave 1 to 4 eV, HSE06 missed the measured gap by 0.3 eV on average, and was up to about 1 eV too narrow in ionic ones.", "The remaining notes are on the crystal's structure and ground state.", "The gap of a halide in r²SCAN is typically 25 to 35% too narrow, by our tests.", "With spin–orbit coupling a gap in r²SCAN is usually too narrow, so it needn't be nearer the real one than the gap without."], "caution": "Some of these results are doubtful; see the notes after them.", "values": {"refractive_index_at_long_wavelengths": 1.59, "electronic_permittivity": 2.53, "refractive_index_at_589_nm": 1.61, "refractive_index_at_589_nm_by_polarisation": {"across c": 1.61, "along c": 1.6}, "birefringence_at_long_wavelengths": 0.005, "birefringence_at_589_nm": 0.007, "abbe_number": 43, "onset_of_direct_absorption_at_1_per_μm_eV": 4.21, "onset_above_band_gap_eV": 0.21, "onset_of_direct_absorption_at_10_per_μm_eV": 5.92, "direct_absorption_at_589_nm_per_μm": 0, "efficiency_of_an_ideal_solar_cell_0.5_μm_thick_by_direct_absorption_percent": 0.0}, "structure": {"cell": {"a": 6.561, "c": 8.061}, "sites": [["Cs", "1a", 0, 0, 0], ["Cs", "2d", "1/3", "2/3", 0.3225], ["Sr", "1b", 0, 0, 0.5], ["Hg", "2d", "1/3", "2/3", 0.836], ["F", "3e", 0.5, 0, 0], ["F", "6i", 0.1691, 0.8309, 0.6722]], "relaxed_in": "r²SCAN", "starting_structure": "a calculated one from the Alexandria database"}, "ground_state": {"method": "r²SCAN", "program": "dft", "energy_above_hull_meV_per_atom": 16, "magnetic_order": "none"}, "notes_on_the_results": {"notes": ["Every transition is moved up by 1.26 eV, which makes the least direct gap 4.00 eV, as in HSE06. That is also its band gap.", "The transition across r²SCAN's least direct gap, at Γ, is weak: its Kane energy 2|p|²/m is 0.33 eV, as a mean over polarisations (0.50 across c and 0.00 along c). That is summed over the 2 transitions within about 0.03 eV of the lowest. The first transition at that point whose mean Kane energy is 1 eV or more lies 1.81 eV higher.", "Some polarisation reaches 1 per μm at 4.12 eV, and at 5.44 eV all of them do, a spread of 1.33 eV. By axis, it is first reached at 4.12 eV across c and 5.44 eV along c.", "Up to 11 eV, the mean ε₂, smoothed by 0.1 eV, has peaks of 1.5 at 6.5 eV, 1.4 at 7.4 eV and 0.68 at 9.0 eV.", "Spin–orbit coupling, which is left out, narrows the least direct gap by 0.12 eV, and may move the onsets by as much."]}, "run_times": {"this_property": ["HSE06 single point with band energies (15 atoms, 36 k-points, bands at 4 k-points): 43 s on 16 vCPUs (Intel Xeon).", "r²SCAN single point with independent-particle optics (15 atoms, 72 k-points, 133 bands, k·p interpolation between the k-points): 63 s on 4 vCPUs (Intel Xeon).", "r²SCAN single point with independent-particle optics (15 atoms, 72 k-points, 1 k-point for the optics, 33 empty bands): 21 s on 4 vCPUs (Intel Xeon).", "Together these used 17 vCPU-minutes."]}}